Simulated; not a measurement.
{"formula": "Sr2Ni(BO3)2", "space_group": "C2/m", "property": "phonon spectrum", "method": {"name": "harmonic phonons by finite displacements in r²SCAN+U", "program": "The DFT code for the forces and phonopy 4.13 for the interpolation, with our own scripts for the force constants and sums", "known_error": "In our tests of r²SCAN on magnetic insulators, mostly with a U, the highest optical frequency at Γ, without any longitudinal shift, was typically 1% from the measured one and at worst 35% (17 crystals), and the entropy, which lacks the spins' part, up to 22% too low (4)."}, "notes": ["The force constants are from frozen waves at 8 distinct wavevectors, on a superlattice that is at least 10 Å across.", "Its magnetic state has less symmetry than its space group, as has any distortion that comes with it, which can split modes, and where it makes two kinds of one named point, the softer is listed.", "The LO–TO splitting is from Born charges and ε∞ found by perturbation theory with PBEsol+U, on the crystal as relaxed in PBEsol+U, with a U of 6.2 eV on Ni, so the longitudinal modes and the highest frequency are less sure than the rest.", "The optical frequencies at Γ are without the shift of the longitudinal modes.", "The sums over the modes are given whether or not the crystal survives to each temperature, and leave out anharmonicity, thermal expansion and the spins' part.", "An instability between the calculated wavevectors could be missed, as could a weak one to a uniform strain.", "The Debye temperature is that of a Debye spectrum with the same mean frequency, and can lie far from the usual one, which rests on the sound waves.", "The dispersion's lines are in the reciprocal axes of the conventional cell, and run from Γ up to the wave that doubles the primitive cell. A point with * is interpolated, which is least sure for the lowest branches, and can make a real mode imaginary. At ζ = 0 the longitudinal modes have their shift for that direction. The moments make some equivalent directions unlike. Each line is only one of those, and its indices don't say which.", "Wavevectors q are in the reciprocal axes of the conventional cell.", "The remaining notes are on the crystal's structure and ground state.", "In our tests on oxides of divalent Mn or Ni, the gap in r²SCAN with a U was mostly too narrow, by up to 1.8 eV.", "r²SCAN+U can choose the wrong magnetic order, or give one to a crystal that really has none."], "structure": {"cell": {"a": 9.036, "b": 5.121, "c": 6.069, "beta": 118.04}, "sites": [["Sr", "4i", 0.2084, 0, 0.6859], ["Ni", "2a", 0, 0, 0], ["B", "4i", 0.4388, 0, 0.2348], ["O", "4i", 0.2706, 0, 0.1617], ["O", "8j", 0.0267, 0.2681, 0.271]], "relaxed_in": "r²SCAN+U (U = 2.4 eV on Ni)", "starting_structure": "a calculated one from the Open Quantum Materials Database"}, "values": {"has_imaginary_modes": false, "highest_frequency_cm-1": 1374, "optical_frequencies_at_gamma_cm-1": [109, 123, 147, 160, 161, 173, 180, 211, 214, 220, 231, 265, 270, 274, 275, 310, 349, 350, 568, 570, 597, 612, 736, 786, 937, 947, 1184, 1208, 1252, 1258], "highest_longitudinal_frequency_at_gamma_cm-1": 1373, "frequencies_at_zone_boundary_cm-1": {"q = (0, 0, 1/2)": [66, 73, 82, 85, 129, 145, 158, 168, 195, 196, 208, 215, 218, 233, 245, 277, 281, 312, 325, 343, 376, 560, 578, 604, 604, 765, 786, 942, 945, 1195, 1195, 1253, 1269], "q = (1/2, 1/2, 0)": [75, 108, 117, 134, 136, 157, 159, 171, 198, 208, 227, 233, 246, 254, 266, 271, 275, 326, 327, 359, 393, 580, 581, 608, 610, 736, 786, 919, 932, 1201, 1228, 1252, 1348], "q = (1, 0, 1/2)": [85, 100, 111, 131, 149, 161, 169, 184, 195, 197, 206, 223, 258, 263, 270, 291, 299, 310, 329, 330, 369, 563, 570, 622, 635, 752, 779, 928, 936, 1186, 1195, 1274, 1352], "q = (1/2, 1/2, 1/2)": [96, 99, 116, 121, 150, 166, 173, 175, 205, 207, 226, 238, 248, 252, 277, 279, 285, 302, 321, 372, 384, 575, 585, 603, 612, 753, 778, 923, 926, 1216, 1233, 1267, 1293], "q = (1, 0, 0)": [105, 109, 114, 137, 140, 155, 159, 171, 194, 196, 225, 230, 238, 243, 254, 277, 292, 306, 328, 361, 368, 554, 579, 626, 627, 739, 788, 930, 935, 1177, 1205, 1314, 1321]}, "dispersion_cm-1": {"(ζ, 0, 0)": {"ζ = 0": [0, 0, 0, 109, 123, 147, 161, 161, 173, 180, 211, 214, 220, 251, 270, 274, 275, 310, 349, 350, 363, 568, 570, 597, 616, 738, 786, 937, 947, 1184, 1208, 1252, 1372], "ζ = 1/2*": [65, 73, 122, 125, 130, 143, 159, 172, 175, 183, 221, 222, 226, 246, 275, 276, 282, 315, 331, 355, 357, 560, 576, 615, 622, 738, 787, 933, 941, 1180, 1207, 1272, 1356], "ζ = 1": [105, 109, 114, 137, 140, 155, 159, 171, 194, 196, 225, 230, 238, 243, 254, 277, 292, 306, 328, 361, 368, 554, 579, 626, 627, 739, 788, 930, 935, 1177, 1205, 1314, 1321]}, "(0, ζ, 0)": {"ζ = 0": [0, 0, 0, 109, 123, 147, 160, 173, 180, 180, 211, 220, 224, 231, 265, 274, 275, 310, 311, 349, 409, 569, 570, 597, 612, 736, 786, 937, 947, 1184, 1252, 1258, 1327], "ζ = 1/2*": [72, 111, 115, 129, 152, 154, 165, 181, 201, 207, 225, 226, 242, 246, 267, 269, 279, 325, 328, 358, 392, 579, 585, 605, 606, 736, 787, 918, 931, 1201, 1241, 1271, 1321], "ζ = 1": [105, 109, 114, 137, 140, 155, 159, 171, 194, 196, 225, 230, 238, 243, 254, 277, 292, 306, 328, 361, 368, 554, 579, 626, 627, 739, 788, 930, 935, 1177, 1205, 1314, 1321]}, "(0, 0, ζ)": {"ζ = 0": [0, 0, 0, 109, 123, 147, 161, 173, 178, 205, 211, 214, 220, 232, 270, 274, 275, 281, 349, 350, 373, 568, 570, 597, 612, 765, 786, 937, 947, 1184, 1208, 1252, 1267], "ζ = 1/4*": [37, 41, 78, 105, 113, 142, 160, 182, 185, 196, 210, 218, 220, 224, 260, 275, 282, 291, 342, 347, 374, 563, 575, 599, 610, 765, 786, 939, 946, 1187, 1204, 1253, 1268], "ζ = 1/2": [66, 73, 82, 85, 129, 145, 158, 168, 195, 196, 208, 215, 218, 233, 245, 277, 281, 312, 325, 343, 376, 560, 578, 604, 604, 765, 786, 942, 945, 1195, 1195, 1253, 1269]}}, "density_of_states": {"bin_width_cm-1": 100, "percent_of_modes": [5, 23, 24, 12, 0, 6, 6, 6, 0, 6, 0, 2, 8, 2]}, "mean_frequency_cm-1": 465, "mean_frequency_by_element_cm-1": {"Sr": 143, "Ni": 209, "B": 897, "O": 471}, "debye_temperature_of_the_mean_frequency_K": 892, "widest_gap_cm-1": 230, "branch_groups": [{"branches": 21, "range_cm-1": [0, 409], "kinetic_energy_percent": {"O": 52, "Sr": 29, "Ni": 14}}, {"branches": 2, "range_cm-1": [554, 586], "kinetic_energy_percent": {"O": 90}}, {"branches": 2, "range_cm-1": [597, 635], "kinetic_energy_percent": {"O": 91}}, {"branches": 1, "range_cm-1": [736, 767], "kinetic_energy_percent": {"B": 79, "O": 20}}, {"branches": 1, "range_cm-1": [778, 788], "kinetic_energy_percent": {"B": 79, "O": 21}}, {"branches": 2, "range_cm-1": [918, 947], "kinetic_energy_percent": {"O": 99}}, {"branches": 4, "range_cm-1": [1177, 1374], "kinetic_energy_percent": {"B": 73, "O": 27}}], "zero_point_energy_meV_per_atom": 86.5, "vibrational_free_energy_meV_per_atom": {"50 K": 86, "100 K": 85, "200 K": 76, "298 K": 61, "600 K": -20, "1000 K": -178}, "vibrational_entropy_J_per_K_mol_atoms": {"50 K": 1.0, "100 K": 4.5, "200 K": 12.1, "298 K": 18.3, "600 K": 32.0, "1000 K": 43.6}, "isochoric_heat_capacity_J_per_K_mol_atoms": {"50 K": 2.6, "100 K": 7.9, "200 K": 13.9, "298 K": 17.1, "600 K": 21.7, "1000 K": 23.6}, "isochoric_specific_heat_at_298_K_J_per_g_K": 0.535, "mean_on_site_force_constant_N_per_m": {"Sr": 124, "Ni": 178, "B": 608, "O": 299}, "rms_displacement_along_one_axis_at_298_K_Å": {"Sr": 0.08, "Ni": 0.073, "B": 0.073, "O": 0.087}, "rms_displacement_along_one_axis_at_0_K_Å": {"Sr": 0.039, "Ni": 0.04, "B": 0.051, "O": 0.058}, "rms_displacement_by_axis_at_298_K_Å": {"Sr": {"a": 0.07, "b": 0.079, "c": 0.089}, "Ni": {"a": 0.076, "b": 0.065, "c": 0.075}, "B": {"a": 0.07, "b": 0.069, "c": 0.078}, "O": {"a": 0.079, "b": 0.078, "c": 0.103}}}, "ground_state": {"method": "r²SCAN+U", "program": "dft", "energy_above_hull_meV_per_atom": 1, "magnetic_order": "antiferromagnetic"}, "notes_on_the_results": {"notes": ["The zone's boundary is listed only where a wave doubles the cell. The softest mode there has 45% of its kinetic energy on Sr, 30% on O and 20% on Ni. O moves furthest.", "The forces are those of its calculated antiferromagnetic order at 0 K."]}, "run_times": {"this_property": ["r²SCAN+U single point, 163 runs (spin-polarised): from 10 s (22 atoms, 48 k-points) to 40 s (44 atoms, 24 k-points) on 16 vCPUs (AMD EPYC), summing to 58 min.", "PBEsol+U single point, 2 runs (22 atoms, spin-polarised): 6 s (48 k-points) and 17 s (160 k-points) on 16 vCPUs (AMD EPYC).", "PBEsol+U relaxation (22 atoms, 48 k-points, spin-polarised, 7 steps): 17 s on 16 vCPUs (AMD EPYC).", "PBEsol+U single point with band energies, 3 runs (22 atoms, 160 k-points, spin-polarised): from 20 s (bands at 44 k-points) to 37 s (bands at 145 k-points) on 16 vCPUs (AMD EPYC), summing to 79 s.", "PBEsol+U DFPT permittivity and Born charges with their ground state (22 atoms, 48 k-points, further k-points of its own for the field's response, spin-polarised): 40 s on 16 vCPUs (AMD EPYC).", "phonopy, phonon spectrum and thermal properties from given force constants (11 atoms): 7 s on 4 vCPUs (AMD EPYC).", "phonopy, phonon density of states from given force constants (11 atoms): 4 s on 4 vCPUs (AMD EPYC).", "phonopy, phonon dispersion from given force constants (11 atoms): 2 s on 4 vCPUs (AMD EPYC).", "Together these used 16 vCPU-hours."]}}